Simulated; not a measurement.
{"formula": "MgSeO4", "space_group": "Cmcm", "property": "dielectric response", "method": {"name": "r²SCAN perturbation theory, at 0 K", "program": "dft", "known_error": "In our tests against measurements, in r²SCAN, electronic permittivities of main-group and closed-shell compounds were typically 4% too high (65 crystals), and static ones under 20 were 4% off (85, mostly measured at room temperature)."}, "notes": ["The indices and the reflectance, at normal incidence, hold well below the gap and above the vibrations, and the polarisability is by Clausius and Mossotti's relation. A single permittivity is a mean over directions, and the single index and the reflectance follow from the mean electronic permittivity. The principal indices are listed lowest first, and the birefringence is their spread.", "Tensors have x along a and y in the plane of a and b, and a Born tensor is that of the atom at its site's listed position, with a row for each direction of the field. An element's sites are numbered in the structure's order.", "The listed frequencies are harmonic, at Γ and transverse, with each degenerate set given once. Stability away from Γ wasn't calculated.", "The remaining notes are on the crystal's structure and ground state.", "The gap in r²SCAN is typically 20 to 30% too narrow, by our tests."], "values": {"static_permittivity": 6.81, "electronic_permittivity": 2.81, "ionic_permittivity": 4.0, "refractive_index": 1.68, "principal_refractive_indices": [1.667, 1.668, 1.697], "birefringence": 0.029, "reflectance_below_the_gap": 0.064, "electronic_polarisability_Å3_per_formula_unit": 6.52, "static_permittivity_tensor": [[9.41, 0, 0], [0, 5.49, 0], [0, 0, 5.53]], "electronic_permittivity_tensor": [[2.88, 0, 0], [0, 2.78, 0], [0, 0, 2.78]], "born_charges_e": [{"site": "Mg", "mean": 2.35, "tensor": [[2.51, 0, 0], [0, 2.39, -0.52], [0, 0.43, 2.16]]}, {"site": "Se", "mean": 3.42, "tensor": [[3.53, 0, 0], [0, 3.39, 0], [0, 0, 3.35]]}, {"site": "O1", "mean": -1.35, "tensor": [[-0.96, 0, 0], [0, -1.62, -0.38], [0, -0.52, -1.46]]}, {"site": "O2", "mean": -1.54, "tensor": [[-2.06, -0.6, 0], [-0.57, -1.28, 0], [0, 0, -1.3]]}], "infrared_active_frequencies_cm-1": [161, 186, 231, 266, 316, 381, 386, 391, 412, 431, 495, 799, 832, 928, 937], "permittivity_that_each_adds": [0.55, 0.13, 0.19, 1.41, 0.34, 0.02, 0.31, 0.0, 0.01, 0.39, 0.19, 0.21, 0.06, 0.08, 0.1], "other_optical_frequencies_cm-1": [121, 162, 174, 181, 203, 219, 278, 295, 360, 397, 404, 413, 419, 521, 790, 829, 916, 969], "highest_polar_longitudinal_frequency_cm-1": 993}, "structure": {"cell": {"a": 5.441, "b": 8.197, "c": 6.504}, "sites": [["Mg", "4a", 0, 0, 0], ["Se", "4c", 0, 0.3517, 0.25], ["O", "8f", 0, 0.2444, 0.0406], ["O", "8g", 0.2472, 0.4717, 0.25]], "relaxed_in": "r²SCAN", "starting_structure": "a calculated one from the Materials Project"}, "ground_state": {"method": "r²SCAN", "program": "dft", "energy_above_hull_meV_per_atom": 0, "magnetic_order": "none"}, "notes_on_the_results": {"notes": ["Of the 4.00 that the ions add to the mean permittivity, 1.41 comes from the vibration at 266 cm⁻¹ (kinetic energy 54% Mg and 46% O), 0.55 from that at 161 cm⁻¹ (88% O and 12% Mg) and 0.39 from that at 431 cm⁻¹ (58% O and 41% Mg). The polar vibrations' mean frequency, weighted by what each adds and taken over inverse squares, is 263 cm⁻¹.", "The lowest optical vibration's kinetic energy is 56% Se and 44% O, and the highest one's 78% O and 22% Se.", "The structure's symmetry forbids piezoelectricity."]}, "run_times": {"this_property": ["r²SCAN DFPT Γ-point phonons, permittivity and Born charges with their ground state (12 atoms, 60 k-points, further k-points of its own for the field's response): 22 s on 16 vCPUs (AMD EPYC)."]}}